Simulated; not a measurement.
{"series": "on several surfaces: SiH₄ dissociates at its bond to H", "what_changes": "the surface", "about": "These values are gathered from the members' own records, and the series may have further members that aren't given here. A pair of members is compared in the methods that have both. The methods disagree on it if two put it in opposite orders, each by more than any stated margin, and it's otherwise too close to tell if one is within that margin. Signs are counted likewise. A percentage is null where the mean size is within the margin. Agreement between methods doesn't show that they're right.", "quantities": [{"quantity": "the barrier from the lowest earlier minimum on the surface to the saddle, in eV", "methods_and_checks": [{"for": ["bare Al(111)", "bare Au(111)", "bare Cu(100)", "bare Cu(110)", "bare Cu(111)", "bare Ir(111)", "bare Mo(110)", "bare Nb(110)", "bare Pt(111)", "bare Re(0001)", "bare Rh(111)", "bare Ru(0001)", "bare Ta(110)", "bare TiN(100)", "bare W(110)", "bare cubic TaN(100), distorted"], "about": "Plane-wave PAW DFT on slabs in the DFT code, with no zero-point terms. A learned potential proposed the structures, r²SCAN+rVV10 converged them, and any other method is a single point on those. This sort of step missed our check against measurements. Against 10 barriers from the gas to the dissociation of H₂, CH₄ and NH₃ on elemental metals, derived from experiments, r²SCAN+rVV10 was off by 0.34 eV on average (55% of their mean size), and too low in 9. Of 24 differences over 0.3 eV between those cases, r²SCAN+rVV10 had the right sign in 24, and was off by 0.26 eV (35%) on average. Most of the references are for a rigid face, where ours relaxes. That of H₂ on Ru is on the way in from the gas, where ours is a later saddle. No precursor was checked. RPBE has no dispersion term, so can put a state that dispersion binds, as it does a large adsorbed molecule, far too high. The methods' agreement is therefore also counted without it."}, {"for": ["bare Co(0001)", "bare Ni(111)", "bare Pd(111)", "bare Ti(0001)"], "about": "Plane-wave PAW DFT on slabs in the DFT code, with no zero-point terms. A learned potential proposed the structures, r²SCAN+rVV10 converged them, and any other method is a single point on those. This sort of step missed our check against measurements. Against 10 barriers from the gas to the dissociation of H₂, CH₄ and NH₃ on elemental metals, derived from experiments, r²SCAN+rVV10 was off by 0.34 eV on average (55% of their mean size), and too low in 9. Of 24 differences over 0.3 eV between those cases, r²SCAN+rVV10 had the right sign in 24, and was off by 0.26 eV (35%) on average. Most of the references are for a rigid face, where ours relaxes. That of H₂ on Ru is on the way in from the gas, where ours is a later saddle. No precursor was checked. The methods' agreement is therefore also counted without them."}], "members": [{"member": "bare Al(111)", "note": "Its own record lists a doubt.", "r²SCAN+rVV10": 0.68, "rev-vdW-DF2": 0.72, "RPBE": 0.88}, {"member": "bare Au(111)", "r²SCAN+rVV10": 0.35, "rev-vdW-DF2": 0.51, "RPBE": 0.81}, {"member": "bare Co(0001)", "note": "A path with no barrier was found."}, {"member": "bare Cu(100)", "note": "A path with no barrier was found."}, {"member": "bare Cu(110)", "note": "Its own record lists a doubt.", "r²SCAN+rVV10": 0.02, "rev-vdW-DF2": 0.02, "RPBE": 0.03}, {"member": "bare Cu(111)", "r²SCAN+rVV10": 0.01, "rev-vdW-DF2": 0.02, "RPBE": 0.02}, {"member": "bare Ir(111)", "note": "A path with no barrier was found."}, {"member": "bare Mo(110)", "r²SCAN+rVV10": 0.0, "rev-vdW-DF2": 0.0, "RPBE": 0.01}, {"member": "bare Nb(110)", "note": "A path with no barrier was found."}, {"member": "bare Ni(111)", "note": "A path with no barrier was found."}, {"member": "bare Pd(111)", "note": "A path with no barrier was found."}, {"member": "bare Pt(111)", "note": "A path with no barrier was found."}, {"member": "bare Re(0001)", "r²SCAN+rVV10": 0.07, "rev-vdW-DF2": 0.05, "RPBE": 0.06}, {"member": "bare Rh(111)", "note": "A path with no barrier was found."}, {"member": "bare Ru(0001)", "note": "A path with no barrier was found."}, {"member": "bare Ta(110)", "note": "A path with no barrier was found."}, {"member": "bare Ti(0001)", "note": "A path with no barrier was found."}, {"member": "bare TiN(100)", "note": "Its own record lists a doubt. The program warned of one of its states in rev-vdW-DF2 and RPBE.", "r²SCAN+rVV10": 1.02, "rev-vdW-DF2": 0.96, "RPBE": 0.73}, {"member": "bare W(110)", "r²SCAN+rVV10": 0.02, "rev-vdW-DF2": 0.02, "RPBE": 0.03}, {"member": "bare cubic TaN(100), distorted", "note": "No path was found."}], "agreement": {"margin": 0.03, "all methods but RPBE": {"on_each_member's_sign": {"agree": 4, "disagree": 0, "too_close_to_tell": 4}, "on_each_pair's_order": {"agree": 19, "disagree": 0, "too_close_to_tell": 9}}, "all methods": {"on_each_member's_sign": {"agree": 4, "disagree": 0, "too_close_to_tell": 4}, "on_each_pair's_order": {"agree": 17, "disagree": 2, "too_close_to_tell": 9}}, "rev-vdW-DF2 against r²SCAN+rVV10": {"on_each_member's_sign": {"agree": 4, "disagree": 0, "too_close_to_tell": 4}, "on_each_pair's_order": {"agree": 19, "disagree": 0, "too_close_to_tell": 9}, "mean_difference": 0.0162, "mean_absolute_difference_as_percent_of_the_mean_size": 13.4, "mean_absolute_difference_in_changes_between_members_as_percent_of_their_mean_size": 16.2}, "RPBE against r²SCAN+rVV10": {"on_each_member's_sign": {"agree": 4, "disagree": 0, "too_close_to_tell": 4}, "on_each_pair's_order": {"agree": 18, "disagree": 2, "too_close_to_tell": 8}, "mean_difference": 0.05, "mean_absolute_difference_as_percent_of_the_mean_size": 46.1, "mean_absolute_difference_in_changes_between_members_as_percent_of_their_mean_size": 54.6}}}, {"quantity": "the largest rise on the whole way from the reactants to the products, any desorption included, in eV", "methods_and_checks": [{"for": ["bare Al(111)", "bare Au(111)", "bare Cu(100)", "bare Cu(110)", "bare Cu(111)", "bare Ir(111)", "bare Mo(110)", "bare Nb(110)", "bare Pt(111)", "bare Re(0001)", "bare Rh(111)", "bare Ru(0001)", "bare Ta(110)", "bare TiN(100)", "bare W(110)", "bare cubic TaN(100), distorted"], "about": "Plane-wave PAW DFT on slabs in the DFT code, with no zero-point terms. A learned potential proposed the structures, r²SCAN+rVV10 converged them, and any other method is a single point on those. This sort of step missed our check against measurements. Against 10 barriers from the gas to the dissociation of H₂, CH₄ and NH₃ on elemental metals, derived from experiments, r²SCAN+rVV10 was off by 0.34 eV on average (55% of their mean size), and too low in 9. Of 24 differences over 0.3 eV between those cases, r²SCAN+rVV10 had the right sign in 24, and was off by 0.26 eV (35%) on average. Most of the references are for a rigid face, where ours relaxes. That of H₂ on Ru is on the way in from the gas, where ours is a later saddle. No precursor was checked. RPBE has no dispersion term, so can put a state that dispersion binds, as it does a large adsorbed molecule, far too high. The methods' agreement is therefore also counted without it."}, {"for": ["bare Co(0001)", "bare Ni(111)", "bare Pd(111)", "bare Ti(0001)"], "about": "Plane-wave PAW DFT on slabs in the DFT code, with no zero-point terms. A learned potential proposed the structures, r²SCAN+rVV10 converged them, and any other method is a single point on those. This sort of step missed our check against measurements. Against 10 barriers from the gas to the dissociation of H₂, CH₄ and NH₃ on elemental metals, derived from experiments, r²SCAN+rVV10 was off by 0.34 eV on average (55% of their mean size), and too low in 9. Of 24 differences over 0.3 eV between those cases, r²SCAN+rVV10 had the right sign in 24, and was off by 0.26 eV (35%) on average. Most of the references are for a rigid face, where ours relaxes. That of H₂ on Ru is on the way in from the gas, where ours is a later saddle. No precursor was checked. The methods' agreement is therefore also counted without them."}], "members": [{"member": "bare Al(111)", "note": "Its own record lists a doubt.", "r²SCAN+rVV10": 0.68, "rev-vdW-DF2": 0.72, "RPBE": 0.96}, {"member": "bare Au(111)", "r²SCAN+rVV10": 0.35, "rev-vdW-DF2": 0.51, "RPBE": 1.05}, {"member": "bare Co(0001)", "note": "A path with no barrier was found. The rise from the adsorbed complex is unknown."}, {"member": "bare Cu(100)", "note": "A path with no barrier was found. The rise from the adsorbed complex is unknown."}, {"member": "bare Cu(110)", "note": "Its own record lists a doubt.", "r²SCAN+rVV10": 0.02, "rev-vdW-DF2": 0.02, "RPBE": 0.03}, {"member": "bare Cu(111)", "r²SCAN+rVV10": 0.01, "rev-vdW-DF2": 0.02, "RPBE": 0.47}, {"member": "bare Ir(111)", "note": "No saddle was found. Its own record lists a doubt.", "r²SCAN+rVV10": 0.0}, {"member": "bare Mo(110)", "r²SCAN+rVV10": 0.0, "rev-vdW-DF2": 0.0, "RPBE": 0.01}, {"member": "bare Nb(110)", "note": "No saddle was found. Its own record lists a doubt.", "r²SCAN+rVV10": 0.0}, {"member": "bare Ni(111)", "note": "No saddle was found.", "r²SCAN+rVV10": 0.0}, {"member": "bare Pd(111)", "note": "No saddle was found. Its own record lists a doubt.", "r²SCAN+rVV10": 0.0}, {"member": "bare Pt(111)", "note": "No saddle was found. Its own record lists a doubt.", "r²SCAN+rVV10": 0.0}, {"member": "bare Re(0001)", "r²SCAN+rVV10": 0.07, "rev-vdW-DF2": 0.05, "RPBE": 0.06}, {"member": "bare Rh(111)", "note": "No saddle was found. Its own record lists a doubt.", "r²SCAN+rVV10": 0.0}, {"member": "bare Ru(0001)", "note": "No saddle was found. Its own record lists a doubt.", "r²SCAN+rVV10": 0.0}, {"member": "bare Ta(110)", "note": "No saddle was found. Its own record lists a doubt.", "r²SCAN+rVV10": 0.0}, {"member": "bare Ti(0001)", "note": "No saddle was found. Its own record lists a doubt.", "r²SCAN+rVV10": 0.0}, {"member": "bare TiN(100)", "note": "Its own record lists a doubt. The program warned of one of its states in rev-vdW-DF2 and RPBE.", "r²SCAN+rVV10": 1.02, "rev-vdW-DF2": 0.96, "RPBE": 0.96}, {"member": "bare W(110)", "r²SCAN+rVV10": 0.02, "rev-vdW-DF2": 0.02, "RPBE": 0.03}, {"member": "bare cubic TaN(100), distorted", "note": "No path was found."}], "agreement": {"margin": 0.03, "all methods but RPBE": {"on_each_member's_sign": {"agree": 4, "disagree": 0, "too_close_to_tell": 4}, "on_each_pair's_order": {"agree": 19, "disagree": 0, "too_close_to_tell": 9}}, "all methods": {"on_each_member's_sign": {"agree": 4, "disagree": 0, "too_close_to_tell": 4}, "on_each_pair's_order": {"agree": 16, "disagree": 3, "too_close_to_tell": 9}}, "rev-vdW-DF2 against r²SCAN+rVV10": {"on_each_member's_sign": {"agree": 4, "disagree": 0, "too_close_to_tell": 4}, "on_each_pair's_order": {"agree": 19, "disagree": 0, "too_close_to_tell": 9}, "mean_difference": 0.0162, "mean_absolute_difference_as_percent_of_the_mean_size": 13.4, "mean_absolute_difference_in_changes_between_members_as_percent_of_their_mean_size": 16.2}, "RPBE against r²SCAN+rVV10": {"on_each_member's_sign": {"agree": 4, "disagree": 0, "too_close_to_tell": 4}, "on_each_pair's_order": {"agree": 16, "disagree": 3, "too_close_to_tell": 9}, "mean_difference": 0.175, "mean_absolute_difference_as_percent_of_the_mean_size": 71.0, "mean_absolute_difference_in_changes_between_members_as_percent_of_their_mean_size": 73.5}}}, {"quantity": "the saddle's energy from the gas, in eV", "methods_and_checks": [{"for": ["bare Al(111)", "bare Au(111)", "bare Cu(100)", "bare Cu(110)", "bare Cu(111)", "bare Ir(111)", "bare Mo(110)", "bare Nb(110)", "bare Pt(111)", "bare Re(0001)", "bare Rh(111)", "bare Ru(0001)", "bare Ta(110)", "bare TiN(100)", "bare W(110)", "bare cubic TaN(100), distorted"], "about": "Plane-wave PAW DFT on slabs in the DFT code, with no zero-point terms. A learned potential proposed the structures, r²SCAN+rVV10 converged them, and any other method is a single point on those. This sort of step missed our check against measurements. Against 10 barriers from the gas to the dissociation of H₂, CH₄ and NH₃ on elemental metals, derived from experiments, r²SCAN+rVV10 was off by 0.34 eV on average (55% of their mean size), and too low in 9. Of 24 differences over 0.3 eV between those cases, r²SCAN+rVV10 had the right sign in 24, and was off by 0.26 eV (35%) on average. Most of the references are for a rigid face, where ours relaxes. That of H₂ on Ru is on the way in from the gas, where ours is a later saddle. No precursor was checked. RPBE has no dispersion term, so can put a state that dispersion binds, as it does a large adsorbed molecule, far too high. The methods' agreement is therefore also counted without it."}, {"for": ["bare Co(0001)", "bare Ni(111)", "bare Pd(111)", "bare Ti(0001)"], "about": "Plane-wave PAW DFT on slabs in the DFT code, with no zero-point terms. A learned potential proposed the structures, r²SCAN+rVV10 converged them, and any other method is a single point on those. This sort of step missed our check against measurements. Against 10 barriers from the gas to the dissociation of H₂, CH₄ and NH₃ on elemental metals, derived from experiments, r²SCAN+rVV10 was off by 0.34 eV on average (55% of their mean size), and too low in 9. Of 24 differences over 0.3 eV between those cases, r²SCAN+rVV10 had the right sign in 24, and was off by 0.26 eV (35%) on average. Most of the references are for a rigid face, where ours relaxes. That of H₂ on Ru is on the way in from the gas, where ours is a later saddle. No precursor was checked. The methods' agreement is therefore also counted without them."}], "members": [{"member": "bare Al(111)", "note": "Its own record lists a doubt.", "r²SCAN+rVV10": 0.5, "rev-vdW-DF2": 0.52, "RPBE": 0.96}, {"member": "bare Au(111)", "r²SCAN+rVV10": 0.03, "RPBE": 1.05}, {"member": "bare Co(0001)", "note": "A path with no barrier was found."}, {"member": "bare Cu(100)", "note": "A path with no barrier was found."}, {"member": "bare Cu(110)", "note": "Its own record lists a doubt.", "r²SCAN+rVV10": -0.98, "rev-vdW-DF2": -0.57, "RPBE": 0.04}, {"member": "bare Cu(111)", "r²SCAN+rVV10": -0.59, "rev-vdW-DF2": -0.19, "RPBE": 0.47}, {"member": "bare Ir(111)", "note": "A path with no barrier was found."}, {"member": "bare Mo(110)", "r²SCAN+rVV10": -2.78, "rev-vdW-DF2": -2.44, "RPBE": -1.81}, {"member": "bare Nb(110)", "note": "A path with no barrier was found."}, {"member": "bare Ni(111)", "note": "A path with no barrier was found."}, {"member": "bare Pd(111)", "note": "A path with no barrier was found."}, {"member": "bare Pt(111)", "note": "A path with no barrier was found."}, {"member": "bare Re(0001)", "r²SCAN+rVV10": -3.06, "rev-vdW-DF2": -2.54, "RPBE": -1.88}, {"member": "bare Rh(111)", "note": "A path with no barrier was found."}, {"member": "bare Ru(0001)", "note": "A path with no barrier was found."}, {"member": "bare Ta(110)", "note": "A path with no barrier was found."}, {"member": "bare Ti(0001)", "note": "A path with no barrier was found."}, {"member": "bare TiN(100)", "note": "Its own record lists a doubt. The program warned of one of its states in rev-vdW-DF2 and RPBE.", "rev-vdW-DF2": 0.38, "RPBE": 0.96}, {"member": "bare W(110)", "r²SCAN+rVV10": -3.12, "rev-vdW-DF2": -2.63, "RPBE": -2.03}, {"member": "bare cubic TaN(100), distorted", "note": "No path was found."}]}, {"quantity": "the adsorption energy, in eV"}, {"quantity": "the reaction energy, in eV", "methods_and_checks": [{"for": ["bare Al(111)", "bare Au(111)", "bare Cu(100)", "bare Cu(110)", "bare Cu(111)", "bare Ir(111)", "bare Mo(110)", "bare Nb(110)", "bare Pt(111)", "bare Re(0001)", "bare Rh(111)", "bare Ru(0001)", "bare Ta(110)", "bare TiN(100)", "bare W(110)", "bare cubic TaN(100), distorted"], "about": "Plane-wave PAW DFT on slabs in the DFT code, with no zero-point terms. A learned potential proposed the structures, r²SCAN+rVV10 converged them, and any other method is a single point on those. This sort of step missed our check against measurements. Against 10 barriers from the gas to the dissociation of H₂, CH₄ and NH₃ on elemental metals, derived from experiments, r²SCAN+rVV10 was off by 0.34 eV on average (55% of their mean size), and too low in 9. Of 24 differences over 0.3 eV between those cases, r²SCAN+rVV10 had the right sign in 24, and was off by 0.26 eV (35%) on average. Most of the references are for a rigid face, where ours relaxes. That of H₂ on Ru is on the way in from the gas, where ours is a later saddle. No precursor was checked. RPBE has no dispersion term, so can put a state that dispersion binds, as it does a large adsorbed molecule, far too high. The methods' agreement is therefore also counted without it."}, {"for": ["bare Co(0001)", "bare Ni(111)", "bare Pd(111)", "bare Ti(0001)"], "about": "Plane-wave PAW DFT on slabs in the DFT code, with no zero-point terms. A learned potential proposed the structures, r²SCAN+rVV10 converged them, and any other method is a single point on those. This sort of step missed our check against measurements. Against 10 barriers from the gas to the dissociation of H₂, CH₄ and NH₃ on elemental metals, derived from experiments, r²SCAN+rVV10 was off by 0.34 eV on average (55% of their mean size), and too low in 9. Of 24 differences over 0.3 eV between those cases, r²SCAN+rVV10 had the right sign in 24, and was off by 0.26 eV (35%) on average. Most of the references are for a rigid face, where ours relaxes. That of H₂ on Ru is on the way in from the gas, where ours is a later saddle. No precursor was checked. The methods' agreement is therefore also counted without them."}], "members": [{"member": "bare Al(111)", "note": "Its own record lists a doubt.", "rev-vdW-DF2": 0.11, "RPBE": 0.57}, {"member": "bare Au(111)", "r²SCAN+rVV10": -0.45, "rev-vdW-DF2": -0.25, "RPBE": 0.38}, {"member": "bare Co(0001)", "r²SCAN+rVV10": -2.32, "rev-vdW-DF2": -2.09, "RPBE": -1.26}, {"member": "bare Cu(100)", "r²SCAN+rVV10": -1.47, "rev-vdW-DF2": -0.92, "RPBE": -0.27}, {"member": "bare Cu(110)", "note": "Its own record lists a doubt.", "r²SCAN+rVV10": -1.68, "rev-vdW-DF2": -1.1, "RPBE": -0.4}, {"member": "bare Cu(111)", "r²SCAN+rVV10": -1.11, "rev-vdW-DF2": -0.68, "RPBE": -0.04}, {"member": "bare Ir(111)", "note": "Other bonds changed too, so its value isn't this step's."}, {"member": "bare Mo(110)", "r²SCAN+rVV10": -3.23, "rev-vdW-DF2": -2.85, "RPBE": -2.21}, {"member": "bare Nb(110)", "note": "Its own record lists a doubt.", "r²SCAN+rVV10": -3.01, "rev-vdW-DF2": -2.63, "RPBE": -2.02}, {"member": "bare Ni(111)", "r²SCAN+rVV10": -2.45, "rev-vdW-DF2": -2.11, "RPBE": -1.23}, {"member": "bare Pd(111)", "note": "Its own record lists a doubt.", "r²SCAN+rVV10": -2.66, "rev-vdW-DF2": -2.34, "RPBE": -1.42}, {"member": "bare Pt(111)", "note": "Its own record lists a doubt.", "r²SCAN+rVV10": -1.98, "rev-vdW-DF2": -1.66, "RPBE": -1.03}, {"member": "bare Re(0001)", "r²SCAN+rVV10": -3.43, "rev-vdW-DF2": -2.86, "RPBE": -2.18}, {"member": "bare Rh(111)", "note": "Other bonds changed too, so its value isn't this step's."}, {"member": "bare Ru(0001)", "note": "Other bonds changed too, so its value isn't this step's."}, {"member": "bare Ta(110)", "note": "Its own record lists a doubt.", "r²SCAN+rVV10": -3.33, "rev-vdW-DF2": -2.79, "RPBE": -2.26}, {"member": "bare Ti(0001)", "note": "Its own record lists a doubt. The program warned of one of its states in rev-vdW-DF2.", "r²SCAN+rVV10": -2.82, "rev-vdW-DF2": -2.77, "RPBE": -2.13}, {"member": "bare TiN(100)", "note": "Its own record lists a doubt. The program warned of one of its states in rev-vdW-DF2 and RPBE.", "rev-vdW-DF2": -0.01, "RPBE": 0.53}, {"member": "bare W(110)", "r²SCAN+rVV10": -3.52, "rev-vdW-DF2": -2.99, "RPBE": -2.38}, {"member": "bare cubic TaN(100), distorted", "note": "Its own record lists a doubt. The program warned of one of its states in rev-vdW-DF2 and RPBE.", "r²SCAN+rVV10": -2.01, "rev-vdW-DF2": -1.69, "RPBE": -1.1}]}]}